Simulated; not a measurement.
{"formula": "TiRuOsGe", "space_group": "F-43m", "property": "Mössbauer parameters", "of": {"nucleus": "189Os"}, "method": {"name": "r²SCAN", "program": "dft", "known_error": "In our tests its isomer shifts missed 5 measured ones by 0.18 mm/s on average, of a range of 5.3."}, "notes": ["The parameters are for atoms at rest. They are calculated with harder PAW data than usual. Velocities are for the γ ray of 36.2 keV.", "The isomer shift is against a source of ¹⁸⁹Ir, from the density at the nucleus by a straight line that is fitted to the measured shifts of 5 sites. So few sites, none of them in an alloy, make the known error itself unsure, and three of them are complex ions, which we calculated in salts of our own choice.", "The values leave out spin–orbit coupling.", "The remaining notes are on the crystal's structure and ground state.", "In an intermetallic compound, boride, carbide or silicide of a transition metal, the gap in r²SCAN can be too wide as well as too narrow."], "structure": {"cell": {"a": 6.063}, "sites": [["Ti", "4a", 0, 0, 0], ["Ru", "4c", 0.25, 0.25, 0.25], ["Os", "4d", 0.75, 0.75, 0.75], ["Ge", "4b", 0.5, 0.5, 0.5]], "relaxed_in": "r²SCAN", "starting_structure": "a calculated one from the Alexandria database"}, "values": {"sites": {"Os": {"isomer_shift_mm_per_s": 0.6, "quadrupole_coupling_mm_per_s": 0}}}, "ground_state": {"method": "r²SCAN", "program": "dft", "energy_above_hull_meV_per_atom": 0, "magnetic_order": "none"}, "notes_on_the_results": {"notes": ["By Löwdin's projections, Os's d orbitals hold 7.24 electrons. These counts move charge from anions to cations, so they compare only between sites with like neighbours, and to about 0.03 electron."]}, "run_times": {"this_property": ["r²SCAN single point with electric field gradients, 2 runs (4 atoms, 800 eV cutoff): 62 s (19×19×19 k-mesh) and 2.6 min (26×26×26 k-mesh) on 4 vCPUs (Intel Xeon).", "r²SCAN single point (4 atoms, 16×16×16 k-mesh): 27 s on 4 vCPUs (Intel Xeon).", "Together these used 16 vCPU-minutes."]}}